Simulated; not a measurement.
{"title": "an adsorbed RuOCl taking Cl from the terrace, and leaving as RuOCl₂, on Ru(10-10) with 1 Cl on the cell's terrace", "sort": "a metal adatom's uptake of a ligand, and its desorption", "process": "chemical etching, by neutral molecules or atoms in a vacuum, with no ions, light or solvent", "equation": "*RuOCl + *Cl → RuOCl₂(g)", "notation": "A star marks an atom or group that is bound to the metal, and (g) one molecule in the gas. The adatom is written with every ligand that touches it, whether or not that also touches the terrace.", "surface": "Ru(10-10), with one Ru adatom as *RuOCl, and 1 further Cl on the terrace in each cell (1.1 per nm²). A learned potential relaxed 240 arrangements, and DFT 3 of the lowest that have just those ligands on the adatom, a further Cl near it and a whole terrace. The lowest that kept those ligands and the terrace in DFT is used, and another form may be lower.", "series": [{"series": "A metal's adatom takes a ligand from the terrace and desorbs (the element that it takes: Cl; the atoms of that element that it already has: 1; its other ligands, which are O atoms: 1; the atoms of that element on the cell's terrace: 1)", "what_changes": "the metal and its face", "here": "Ru on Ru(10-10)"}, {"series": "A metal's adatom takes a ligand from the terrace and desorbs (the metal and its face: Ru on Ru(10-10); the atoms of that element that it already has: 1; its other ligands, which are O atoms: 1; the atoms of that element on the cell's terrace: 1)", "what_changes": "the element that it takes", "here": "Cl"}, {"series": "A metal's adatom takes a ligand from the terrace and desorbs (the metal and its face: Ru on Ru(10-10); the element that it takes: Cl; its other ligands, which are O atoms: 1; the atoms of that element on the cell's terrace: 1)", "what_changes": "the atoms of that element that it already has", "here": 1}, {"series": "A metal's adatom takes a ligand from the terrace and desorbs (the metal and its face: Ru on Ru(10-10); the element that it takes: Cl; the atoms of that element that it already has: 1; the atoms of that element on the cell's terrace: 1)", "what_changes": "its other ligands, which are O atoms", "here": 1}, {"series": "A metal's adatom takes a ligand from the terrace and desorbs (the metal and its face: Ru on Ru(10-10); the element that it takes: Cl; the atoms of that element that it already has: 1; its other ligands, which are O atoms: 1)", "what_changes": "the atoms of that element on the cell's terrace", "here": 1}], "method": {"slab": "The slab was cut from the bulk crystal, with 8 atomic layers. The lowest 4 are held at the bulk's places. For this record DFT relaxed all but the 32 held atoms of the slab's 68 (Ru₆₅OCl₂), in a periodic cell of 10.79 by 10.07 Å at 122° (0.92 nm²) that is 22.5 Å high.", "dft": "Plane-wave PAW DFT, with a cutoff of 540 eV (around which the plane waves fade out), a 3×3 mesh of k-points centred on Γ, Gaussian smearing of 0.2 eV and a dipole correction. Each gas is one molecule in a box, at the same cutoff. Structures were converged on r²SCAN+rVV10's own forces, to 0.03 eV/Å unless a doubt says otherwise, by our optimiser, in which a learned potential only chooses the next point. Each energy is then a single point with a search for lower electronic states, magnetic ones included.", "search": "Paths were searched with the potential PET-MAD (PET-MAD-S 1.6, learned from r²SCAN without spin), with D3(BJ) added. From 2 choices of reacting atoms it relaxed 99 poses with the bonds half made, tried to climb from 7 of them to saddles, and drove the bonds from 10 other starts, and found 15 paths, repeats included. The choices were of these sorts: with Cl pulled along the terrace; with Cl pulled off the terrace. 3 of the lowest paths were then tried in DFT. The record gives the lowest, preferring those without side reactions. Each saddle has a negative curvature in DFT, and was followed down on both sides. A lower path, or another reaction altogether, may exist. Beside those counts, a second search from 25 new starts, with another learned potential, offered DFT one further path. Lastly, a learned potential tried 248 hops, turns and uptakes, in search of a lower route, with any minima that the terrace's symmetry or an exchange of like atoms relates taken as one. That gave none.", "zero_point_terms": "They are harmonic, from the vibrations of 8 atoms at and around the reacting bonds, with all the others held.", "warnings": "The optimiser's points go through the program's interface for dynamics, which can warn of a trajectory's energy whenever the search jumps to an unrelated structure. A real change of electronic state at a given structure shows against its single point, and is then listed as a doubt."}, "known_errors": ["This sort of step hasn't been checked against measurements. In a related check of 14 measured bonds of H, O, Cl and I atoms to metals, r²SCAN+rVV10 overbound by a mean 12% (28% in the four with a halogen), where RPBE erred by 5%.", "In 25 such steps whose site and path were searched again, from other seeds and harder, the barrier moved by a mean 0.09 eV (16%). It fell by 0.1 to 0.2 eV in four, and rose by 0.1 to 0.5 eV in six. ", "Energies are electronic ones, extrapolated to no smearing, with no zero-point, thermal or entropy terms and no spin–orbit coupling. They hold for this slab and coverage, and the slab's size wasn't varied for this case.", "The adatom stands for one that a step edge, an ion or earlier etching has supplied, and the cost of making it isn't included. Real metals often etch through a thicker reacted layer, or as dimers and trimers, which weren't calculated."], "doubts": ["The leaving molecule has an open shell, for which semilocal DFT without spin–orbit coupling is less sure. That bears only on the energies to the gas.", "Some of these results are doubtful; see the notes after them."], "reacting_bonds": {"mechanism_searched": "The adatom binds one more Cl, which may also stay bound to the terrace. The path ends at the adsorbed RuOCl₂, if that has a minimum, and the desorption is then given only as an energy.", "bonds_to_form": ["Ru65–Cl68"], "bonds_free_to_break_or_stay": ["Ru59–Cl68"]}, "outcome": "One saddle was found on the path. The step's largest rise is from the surface before the step to the products apart. At the path's end the new ligand is on 1 terrace atom.", "values": [{"quantity": "barrier", "definition": "The energy of the saddle less that of the surface before the step.", "eV": {"r²SCAN+rVV10": 0.45, "rev-vdW-DF2": 0.45, "RPBE": 0.43}, "agreement": "The slab's 2 methods with dispersion span 0.00 eV, or 0% of r²SCAN+rVV10's value.", "zero_point_term_to_add_eV": {"r²SCAN+rVV10": -0.01}}, {"quantity": "reverse barrier", "definition": "The energy of the saddle less that of the path's end.", "eV": {"r²SCAN+rVV10": 0.1, "rev-vdW-DF2": 0.09, "RPBE": 0.01}, "agreement": "The slab's 2 methods with dispersion span 0.01 eV.", "zero_point_term_to_add_eV": {"r²SCAN+rVV10": -0.01}}, {"quantity": "largest rise", "definition": "Each method's own largest rise from one state to a later one, between the reactants and the products, among the states that it calculated. In r²SCAN+rVV10 it's from the surface before the step to the products apart.", "eV": {"r²SCAN+rVV10": 7.27, "rev-vdW-DF2": 7.01, "RPBE": 5.25}, "agreement": "The slab's 2 methods with dispersion span 0.26 eV, or 4% of r²SCAN+rVV10's value.", "zero_point_term_to_add_eV": {"r²SCAN+rVV10": -0.04}}, {"quantity": "reaction energy", "definition": "The energy of the products apart less that of the surface before the step. It's negative where the step releases energy. The surface after was relaxed from this path's end, and may not be in its lowest form.", "eV": {"r²SCAN+rVV10": 7.27, "rev-vdW-DF2": 7.01, "RPBE": 5.25}, "agreement": "The slab's 2 methods with dispersion agree on the sign, and span 0.26 eV, or 4% of r²SCAN+rVV10's value. RPBE, without dispersion, has the same sign as r²SCAN+rVV10.", "zero_point_term_to_add_eV": {"r²SCAN+rVV10": -0.04}}, {"quantity": "reaction energy before anything leaves", "definition": "The energy of the path's end less that of the surface before the step. The path's end may not be the adsorbed product's lowest form.", "eV": {"r²SCAN+rVV10": 0.35, "rev-vdW-DF2": 0.37, "RPBE": 0.42}, "zero_point_term_to_add_eV": {"r²SCAN+rVV10": 0.0}}, {"quantity": "desorption energy of what leaves", "definition": "The energy of the products apart less that of the path's end. It includes the surface's relaxation afterwards, and no barrier to it was searched for. The path's end may not be the adsorbed product's lowest form.", "eV": {"r²SCAN+rVV10": 6.92, "rev-vdW-DF2": 6.65, "RPBE": 4.83}, "agreement": "The slab's 2 methods with dispersion agree on the sign, and span 0.27 eV, or 4% of r²SCAN+rVV10's value. RPBE, without dispersion, has the same sign as r²SCAN+rVV10.", "zero_point_term_to_add_eV": {"r²SCAN+rVV10": -0.04}}], "rate_constants": {"about": "log₁₀ of rates in s⁻¹ over one saddle at one site, by harmonic transition-state theory. Each takes its method's energies, and r²SCAN+rVV10's quantum vibrations of the atoms that the zero-point terms cover, with those under 50 cm⁻¹ raised to that. The spread is that of the methods with dispersion. It isn't the whole error, since tunnelling, other paths, anharmonic motion and the other atoms' entropy are left out. None is given where a barrier is too low for the theory, or from a molecule that the method binds by under 3kT. They haven't been checked against measurements, and aren't rates of growth or etching.", "tables": [{"of": "From the surface before the step over the saddle. The products lie above this saddle, so the whole step can be far slower.", "rates": [{"celsius": 25, "log10_per_second": {"r²SCAN+rVV10": 5.0, "rev-vdW-DF2": 5.0, "RPBE": 5.3}, "spread_in_decades": 0.0}, {"celsius": 250, "log10_per_second": {"r²SCAN+rVV10": 8.3, "rev-vdW-DF2": 8.3, "RPBE": 8.5}, "spread_in_decades": 0.0}, {"celsius": 600, "log10_per_second": {"r²SCAN+rVV10": 10.0, "rev-vdW-DF2": 10.0, "RPBE": 10.2}, "spread_in_decades": 0.0}]}, {"of": "Backwards from the path's end over the saddle.", "rates": [{"celsius": 25, "log10_per_second": {"r²SCAN+rVV10": 11.1, "rev-vdW-DF2": 11.3, "RPBE": null}, "spread_in_decades": 0.2}, {"celsius": 250, "log10_per_second": {"r²SCAN+rVV10": 11.8, "rev-vdW-DF2": 11.9, "RPBE": null}, "spread_in_decades": 0.1}, {"celsius": 600, "log10_per_second": {"r²SCAN+rVV10": 12.2, "rev-vdW-DF2": 12.3, "RPBE": null}, "spread_in_decades": 0.1}]}]}, "notes": ["A separate search found no form of the adsorbed product that lies more than 0.05 eV below the path's end in r²SCAN+rVV10.", "In rev-vdW-DF2 the atoms' moments differ much from r²SCAN+rVV10's in the surface before the step, the saddle, the path's end, the surface after the step and the leaving gas.", "In RPBE the atoms' moments differ much from r²SCAN+rVV10's in the surface before the step, the saddle, the path's end, the surface after the step and the leaving gas."], "states": {"about": "All of these are r²SCAN+rVV10's, unless a key names another method. An atom's number is its place in the cell, and a bonded neighbour is any atom within about 1.3 times the sum of the covalent radii, which at a saddle can be a mere contact. Energies count from the surface before the step, with any arriving gas far away. An imaginary wavenumber is from DFT's curvature along a direction that the optimiser's model gave, so its size is a lower limit. Atoms' moments are Hirshfeld's. Where a molecule has no bound empty level, its LUMO is a state of its box. A d band's centre is taken from 10 eV below the Fermi level to 5 eV above. The dipole is the whole cell's, and is positive where its positive end is on top.", "in_order": [{"state": "the surface before the step", "is": "a minimum", "energy_eV": 0.0, "lengths_Å": {"Ru65–Cl68": 4.58, "Ru59–Cl68": 2.39}, "bonded_neighbours_Å": {"Ru59": "Cl68 2.39, 8 Ru at 2.60 to 2.73", "Ru65": "O66 1.96, Cl67 2.40, Ru62 2.52, Ru49 2.52, Ru63 2.61, Ru55 2.62", "Cl68": "Ru59 2.39, Ru57 2.40"}, "bader_charges_e": {"Ru59": 0.14, "Ru65": 0.45, "Cl68": -0.49}, "moments_muB": {"cell": 0.75, "Ru59": -0.55, "Ru65": -0.06, "Cl68": 0.0}, "work_function_eV": 4.94, "d_band_centres_from_the_fermi_level_eV": {"Ru59": -1.81, "Ru65": -1.54}, "cell's_moment_by_method_muB": {"r²SCAN+rVV10": 0.7, "rev-vdW-DF2": 0.0, "RPBE": 0.0}, "dipole_e_Å": -0.03}, {"state": "the path's start", "is": "a minimum", "energy_eV": 0.0, "lengths_Å": {"Ru65–Cl68": 4.55, "Ru59–Cl68": 2.39}}, {"state": "the saddle", "is": "a saddle", "energy_eV": 0.45, "lengths_Å": {"Ru65–Cl68": 3.23, "Ru59–Cl68": 3.43}, "angles_deg": {"Ru59–Cl68–Ru65": 122}, "imaginary_wavenumber_per_cm": 73, "bonded_neighbours_Å": {"Ru59": "8 Ru at 2.58 to 2.70", "Ru65": "O66 1.96, Cl67 2.41, Ru49 2.51, Ru62 2.52, Ru63 2.62, Ru55 2.65", "Cl68": "Ru57 2.30"}, "bader_charges_e": {"Ru59": 0.02, "Ru65": 0.51, "Cl68": -0.51}, "moments_muB": {"cell": 0.47, "Ru59": -0.61, "Ru65": 0.0, "Cl68": 0.04}, "work_function_eV": 5.11, "dipole_e_Å": -0.12}, {"state": "the path's end", "is": "a minimum", "energy_eV": 0.35, "lengths_Å": {"Ru65–Cl68": 2.55, "Ru59–Cl68": 3.99}, "bonded_neighbours_Å": {"Ru59": "8 Ru at 2.59 to 2.70", "Ru65": "O66 1.96, Cl67 2.44, Cl68 2.55, Ru49 2.51, Ru62 2.54, Ru63 2.63, Ru55 2.68", "Cl68": "Ru57 2.39, Ru65 2.55"}, "bader_charges_e": {"Ru59": -0.01, "Ru65": 0.58, "Cl68": -0.5}, "moments_muB": {"cell": 0.52, "Ru59": -0.66, "Ru65": 0.03, "Cl68": 0.03}, "work_function_eV": 5.09, "dipole_e_Å": -0.1}, {"state": "the surface after the step", "is": "a minimum", "bonded_neighbours_Å": {"Ru59": "8 Ru at 2.60 to 2.70"}, "bader_charges_e": {"Ru59": -0.04}, "moments_muB": {"cell": 0.0, "Ru59": -0.77}, "work_function_eV": 4.86, "cell's_moment_by_method_muB": {"r²SCAN+rVV10": 0.0, "rev-vdW-DF2": 0.0, "RPBE": 0.0}, "dipole_e_Å": 0.01}, {"state": "the leaving gas", "is": "a molecule of RuOCl₂", "lengths_Å": {"Ru65–Cl68": 2.18}, "bonded_neighbours_Å": {"Ru65": "O66 1.66, Cl68 2.18, Cl67 2.18", "Cl68": "Ru65 2.18"}, "bader_charges_e": {"Ru65": 1.38, "Cl68": -0.39}, "moments_muB": {"molecule": 2.0, "Ru65": 1.44, "O66": 0.28, "Cl67": 0.14, "Cl68": 0.14}, "homo_lumo_gap_eV": {"r²SCAN+rVV10": 1.11}}]}, "structures": {"about": "Positions in Å of the reacting groups and the atoms that hold them, with the vacuum along +z. The minima and saddles are r²SCAN+rVV10's. The slab is periodic in its plane, so two bonded atoms may be printed a cell apart.", "the path's start": "Ru49 4.05 5.35 12.97; Ru55 1.35 5.29 13.02; Ru57 5.44 7.45 13.76; Ru59 8.08 7.44 13.73; Ru61 0.02 7.45 13.74; Ru62 2.69 3.17 13.75; Ru63 2.69 7.42 13.74; Ru64 5.37 3.22 13.81; Ru65 2.84 5.23 15.18; O66 3.97 3.64 15.25; Cl67 1.48 7.10 15.83; Cl68 6.78 7.44 15.74", "the saddle": "Ru49 4.05 5.34 12.96; Ru55 1.34 5.28 13.02; Ru57 5.41 7.49 13.76; Ru59 8.10 7.43 13.70; Ru61 0.01 7.45 13.74; Ru62 2.68 3.18 13.76; Ru63 2.69 7.42 13.73; Ru64 5.39 3.23 13.81; Ru65 2.88 5.25 15.18; O66 3.99 3.64 15.23; Cl67 1.50 7.12 15.82; Cl68 5.58 6.85 15.96", "the path's end": "Ru49 4.04 5.33 12.95; Ru55 1.34 5.28 13.03; Ru57 5.40 7.46 13.78; Ru59 8.10 7.44 13.70; Ru61 0.00 7.44 13.74; Ru62 2.66 3.19 13.78; Ru63 2.69 7.44 13.71; Ru64 5.39 3.22 13.80; Ru65 2.93 5.28 15.19; O66 4.01 3.64 15.22; Cl67 1.43 7.11 15.79; Cl68 4.92 6.65 15.98"}, "notes_on_the_results": {"doubts": ["In r²SCAN+rVV10 this slab is slightly lower with weak magnetic moments, which are probably an artefact of the functional."]}, "run_times": ["search for an adatom's site with the learned potential PET-MAD and D3(BJ), 2 runs (68 atoms): 456 to 677 s each on 16 vCPUs (AMD EPYC).", "r²SCAN+rVV10 relaxation, with the learned potential PET-MAD choosing the steps, 11 runs (64 to 68 atoms): 178 to 2,174 s each on 16 vCPUs (AMD EPYC, AMD EPYC 9755, Intel Xeon, Intel Xeon 6975P-C).", "r²SCAN+rVV10 single point, with a search for lower electronic states, 14 runs (64 to 68 atoms): 1,942 to 5,441 s each on 16 vCPUs (AMD EPYC, AMD EPYC 9755, Intel Xeon, Intel Xeon 6975P-C, Intel Xeon Platinum 8259CL, Intel Xeon Platinum 8488C).", "r²SCAN+rVV10 relaxations of a molecule in the DFT code, from several shapes and spins (4 atoms): 1,267 s on 8 vCPUs (AMD EPYC).", "search for the step's paths with the learned potential PET-MAD and D3(BJ) (68 atoms): 751 s on 16 vCPUs (AMD EPYC).", "starts for a second search with the learned potential PET-MAD and D3(BJ) (68 atoms): 149 s on 8 vCPUs (Intel Xeon).", "searches for saddles and their ends with a learned potential, and not DFT, 6 runs (68 atoms): 16 to 50 s each on one shared H100.", "single points on a second search's paths with the learned potential PET-MAD and D3(BJ) (68 atoms): 36 s on 4 vCPUs (Intel Xeon).", "r²SCAN+rVV10 search for saddles and their ends in the DFT code, with the learned potential PET-MAD choosing the steps (68 atoms): 4,243 s on 16 vCPUs (Intel Xeon).", "r²SCAN+rVV10 relaxation of a molecule in the DFT code, with the learned potential PET-MAD choosing the steps, 3 runs (4 atoms): 169 to 607 s each on 8 vCPUs (AMD EPYC, AMD EPYC 9755).", "r²SCAN+rVV10 single point of a molecule in the DFT code, with a search for lower electronic states, 2 runs (4 atoms): 93 to 220 s each on 8 vCPUs (AMD EPYC, Intel Xeon 6975P-C).", "rev-vdW-DF2 single point of a molecule in the DFT code, with a search for lower electronic states (4 atoms): 144 s on 8 vCPUs (AMD EPYC).", "RPBE single point of a molecule in the DFT code, with a search for lower electronic states (4 atoms): 77 s on 8 vCPUs (AMD EPYC).", "rev-vdW-DF2 single point, with a search for lower electronic states, 2 runs (68 atoms): 257 to 437 s each on 16 vCPUs (AMD EPYC, Intel Xeon 6975P-C).", "RPBE single point, with a search for lower electronic states, 2 runs (68 atoms): 248 to 306 s each on 16 vCPUs (AMD EPYC).", "rev-vdW-DF2 single points on 3 structures in the DFT code, with a search for lower electronic states (68 atoms): 752 s on 16 vCPUs (AMD EPYC).", "RPBE single points on 3 structures in the DFT code, with a search for lower electronic states (68 atoms): 808 s on 16 vCPUs (AMD EPYC).", "r²SCAN+rVV10 force constants by finite differences in the DFT code, 4 runs (64 to 68 atoms): 2,498 to 2,853 s each on 16 vCPUs (AMD EPYC, AMD EPYC 9755).", "r²SCAN+rVV10 force constants by finite differences in the DFT code (4 atoms): 368 s on 8 vCPUs (AMD EPYC).", "relaxations with a learned potential, and not DFT (68 atoms): 1 s on one shared H100."]}